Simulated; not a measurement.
{"formula": "La6RhZn2", "space_group": "P-62m", "property": "magnetic moments under pressure", "method": {"name": "r²SCAN, from cells of slightly less and more volume with the shape and atoms relaxed, at 0 K", "program": "dft", "known_error": "In our tests of r²SCAN on three strongly magnetic metals, the net moment's fall with pressure was within 12% of the measured one in two of them, but three times too small in YFe₂, and in 29 crystals whose d ln m/d ln V was 1 or more, another meta-GGA found no magnetic order in half, and typically differed by a factor of two in the rest."}, "caution": "The crystal's structure or ground state is in some doubt; see the notes after the results.", "values": {"log_moment_slope_with_log_volume": 10.2, "hydrostatic_bulk_modulus_GPa": 34.0}, "structure": {"cell": {"a": 8.825, "c": 3.887}, "sites": [["La", "3f", 0.4103, 0, 0], ["La", "3g", 0.7568, 0, 0.5], ["Rh", "1a", 0, 0, 0], ["Zn", "2d", "1/3", "2/3", 0.5]], "relaxed_in": "r²SCAN", "starting_structure": "a calculated one from the Alexandria database"}, "ground_state": {"method": "r²SCAN", "program": "dft", "energy_above_hull_meV_per_atom": 47, "magnetic_order": "ferromagnetic", "kind_of_order_is_decided_in_this_method": false}, "notes_on_the_results": {"notes": ["With 2% less and more volume (steps of 0.02 in ln V), and the shape and atoms relaxed, in the same magnetic order, the pressure changes by +0.70 and −0.66 GPa, which is a bulk modulus of 34.0 GPa. Each 1% of volume changes a by 0.27% and c by 0.45%.", "The integral of the spin density's size, which is 0.19 μB per atom, changes by −21.29% when squeezed and by +19.64% when stretched, so d ln m/d ln V is 10.23. The net moment changes by −0.067 and +0.092 μB per formula unit.", "The remaining notes are on the crystal's structure and ground state.", "The magnetic order is undecided, since the lowest states are too close to rank with confidence. DFT often gives a metal weak moments that the real one lacks, so this one's may not be real."]}, "run_times": {"this_property": ["r²SCAN relaxation in a fixed cell, 6 runs (9 atoms, 468 k-points, spin-polarised): from 2.0 min (1 step) to 9.8 min (5 steps) on 16 vCPUs, summing to 25 min."]}}